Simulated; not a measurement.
{"formula": "BaCo2Si2O7", "space_group": "C2/c", "property": "lattice thermal conductivity", "of": {"temperature_K": 600}, "method": {"name": "the phonons' Boltzmann equation with three-phonon, four-phonon and isotope scattering but none by spins, and wave-like tunnelling between branches, on forces from r²SCAN+U", "program": "The DFT code, phono3py 4.13 and FourPhonon 1.3, with our own scripts for the force constants", "known_error": "In our test of r²SCAN near 300 K on 7 crystals with such strongly damped phonons, it was typically a factor of 1.4 from the measured value, and mostly too low. None of those was a metal or a magnet, or held hydrogen."}, "notes": ["The conductivity is a mean over directions, for the perfect lattice as it is at 0 K, whether or not that survives to this temperature.", "The force constants were fitted to the forces in 70 randomly displaced supercells, with Born charges found by perturbation theory with PBEsol+U, on the crystal as relaxed in that, with a U of 3.32 eV on Co.", "The forces are those of the ferrimagnetic state that was calculated, at 0 K. Heat that the spins carry is left out, and so is their scattering of phonons. That scattering would lower the lattice's part, above all where the spins are disordered. In our test at 300 K, MnF₂, MnO and MnTe, and NiO and Fe₂O₃ with a U, came out at 0.7 to 1.4 times their measured conductivities, but Cr₂O₃ at 3.4 times.", "The strongest bonds set the cubic forces' share, which says little of a loosely held atom.", "The carriers' medians are weighted by the heat that each mode carries, and that of the free path needn't be the product of the other two. These medians follow whichever modes still carry the heat, so more scattering can raise them.", "Branches are counted from the lowest at each wavevector.", "The phonons' mesh has 90 wavevectors, and a listed mode's share of the heat is that of all its equivalent wavevectors together. The modes nearest Γ also stand for the longer waves that the mesh misses, so their shares, and those of the lowest frequencies, depend on the mesh. The four-phonon rates are sampled at random, so the lifetime and share of a mode that is scattered mostly that way can be far off.", "Tunnelling between branches is in the conductivity, and is left out of the shares of the heat and of the medians.", "An element's sites are numbered in the order in which the structure lists them.", "The heat capacity and the diffusivity too are the vibrations' alone.", "Wavevectors q are in the reciprocal axes of the conventional cell.", "The remaining notes are on the crystal's structure and ground state.", "In our tests on oxides, the gap in r²SCAN with a U missed measured ones by 0.5 eV on average, and was about as often too wide as too narrow.", "r²SCAN+U can choose the wrong magnetic order, or give one to a crystal that really has none."], "caution": "Some of these results are doubtful; see the notes after them.", "values": {"conductivity_W_per_m_K": 1.2, "conductivity_by_axis_W_per_m_K": {"a": 0.88, "b": 1.3, "c": 1.3}, "isotopically_pure_conductivity_W_per_m_K": 1.2, "conductivity_in_100_nm_grains_W_per_m_K": 1.1, "conductivity_by_axis_within_one_100_nm_grain_W_per_m_K": {"a": 0.83, "b": 1.2, "c": 1.2}, "frequency_below_which_heat_is_carried_in_100_nm_grains_cm-1": {"50%": 42, "90%": 216}, "percent_of_heat_by_the_lowest_three_branches_in_100_nm_grains": 67, "lattice_thermal_diffusivity_mm2_per_s": 0.42, "isochoric_heat_capacity_MJ_per_m3_K": 2.78, "heat_carriers": {"median_free_path_nm": 13, "median_speed_km_per_s": 2.6, "median_lifetime_ps": 4.2, "percent_of_heat_capacity_that_carries_half_the_heat": 0.24}, "frequency_below_which_heat_is_carried_cm-1": {"50%": 39, "90%": 174}, "percent_of_heat_by_frequency_cm-1": {"0 to 50": 68, "50 to 100": 16, "100 to 150": 5, "150 to 200": 3, "200 to 250": 2, "250 to 300": 1, "300 to 350": 1, "350 to 400": 0, "over 400": 5}, "percent_of_heat_by_branch": {"1": 25, "2": 34, "3": 12, "4": 3, "5": 2, "6": 1, "7 to 144": 22}, "modes_that_carry_the_most_heat": [{"branch": 2, "at": "q = (0, 0, 1/3)", "equivalent_wavevectors": 2, "frequency_cm-1": 28, "speed_km_per_s": 3.4, "lifetime_ps": 14, "percent_of_heat": 7.8}, {"branch": 1, "at": "q = (0, 1/3, 1/3)", "equivalent_wavevectors": 4, "frequency_cm-1": 32, "speed_km_per_s": 2.6, "lifetime_ps": 10, "percent_of_heat": 6.1}, {"branch": 2, "at": "q = (0, 1/3, 0)", "equivalent_wavevectors": 2, "frequency_cm-1": 29, "speed_km_per_s": 3.3, "lifetime_ps": 10.0, "percent_of_heat": 5.4}, {"branch": 1, "at": "q = (0, 0, 1/3)", "equivalent_wavevectors": 2, "frequency_cm-1": 23, "speed_km_per_s": 2.8, "lifetime_ps": 13, "percent_of_heat": 5.2}, {"branch": 3, "at": "q = (0, 0, 1/3)", "equivalent_wavevectors": 2, "frequency_cm-1": 43, "speed_km_per_s": 4.9, "lifetime_ps": 4.2, "percent_of_heat": 4.9}, {"branch": 1, "at": "q = (1/5, 0, 0)", "equivalent_wavevectors": 2, "frequency_cm-1": 27, "speed_km_per_s": 2.8, "lifetime_ps": 11, "percent_of_heat": 4.7}, {"branch": 3, "at": "q = (0, 1/3, 0)", "equivalent_wavevectors": 2, "frequency_cm-1": 43, "speed_km_per_s": 4.5, "lifetime_ps": 3.4, "percent_of_heat": 3.6}, {"branch": 2, "at": "q = (0, 1/3, 1/3)", "equivalent_wavevectors": 4, "frequency_cm-1": 34, "speed_km_per_s": 2.6, "lifetime_ps": 5.6, "percent_of_heat": 3.4}], "heat_capacity_weighted_anharmonic_linewidth_percent_of_frequency": 6.8, "cubic_forces_at_classical_thermal_displacements_percent_of_harmonic": 21, "four_phonon_percent_of_heat_carrying_phonons_scattering": 25, "tunnelling_percent_of_conductivity": 54}, "structure": {"cell": {"a": 7.246, "b": 12.814, "c": 13.745, "beta": 90.22}, "sites": [["Ba", "8f", 0.1982, 0.0185, 0.1222], ["Co", "4e", 0, 0.229, 0.25], ["Co", "4e", 0, 0.7728, 0.25], ["Co", "8f", 0.0315, 0.2294, 0.5105], ["Si", "8f", 0.1765, 0.3938, 0.6186], ["Si", "8f", 0.2097, 0.3773, 0.134], ["O", "8f", 0.0043, 0.3185, 0.8668], ["O", "8f", 0.0726, 0.2786, 0.1156], ["O", "8f", 0.0879, 0.4867, 0.1221], ["O", "8f", 0.1238, 0.111, 0.9436], ["O", "8f", 0.1692, 0.1153, 0.2977], ["O", "8f", 0.219, 0.1357, 0.7544], ["O", "8f", 0.2494, 0.1357, 0.489]], "relaxed_in": "r²SCAN+U (U = 2.3 eV on Co)", "starting_structure": "a measured one from the Crystallography Open Database"}, "ground_state": {"method": "r²SCAN+U", "program": "dft", "energy_above_hull_meV_per_atom": 0, "magnetic_order": "ferrimagnetic"}, "notes_on_the_results": {"notes": ["The conductivity would be 20% higher without four-phonon scattering, and unchanged in the relaxation-time approximation.", "Our own correction for the longest sound waves, which phono3py's mesh samples poorly, gives 11% of the conductivity.", "The grains' walls are taken to scatter every phonon. The conductivity in grains includes 0.63 W/(m K) of tunnelling, which was calculated again with the walls' scattering added to the modes' widths. The values by axis within one grain include tunnelling.", "Tunnelling isn't calculated again for the mean values without four-phonon scattering and with one isotope of each element, but is held at 0.63 W/(m K).", "By the fitted force constants, the lowest optical mode at Γ is 57 cm⁻¹, moving the atoms mostly along a, with 67% of its kinetic energy on Ba, 14% on Co and 13% on O; and the lowest mode of the waves that double the cell, at q = (0, 0, 1/2), is 34 cm⁻¹, moving the atoms mostly along a, with 41% of its kinetic energy on Ba, 25% on Co (12% on Co3), 23% on O and 11% on Si. Under 40 cm⁻¹ the fit can be off by tens of cm⁻¹, and can hide a weak instability. A mode can be low because its atoms are heavy, so these shares needn't show which atom is held most loosely.", "At 600 K its phonons are strongly damped. Heat then also shifts their frequencies, which is left out, and can change the value by a third or more.", "A separate calculation of its harmonic spectrum, by frozen waves, found no imaginary mode at its own wavevectors.", "The remaining notes are on the crystal's structure and ground state.", "Its opposed Co moments are equal, as in an antiferromagnet, and it counts as ferrimagnetic only because no symmetry relates their sites."]}, "run_times": {"this_property": ["Drawing of randomly displaced supercells: 7 s on 4 vCPUs (AMD EPYC).", "r²SCAN+U single point, 59 runs (spin-polarised): from 40 s (144 atoms, 1 k-point) to 4.7 min (240 atoms, 4 k-points) on 16 vCPUs, summing to 1.9 h.", "r²SCAN+U single point, 10 runs (spin-polarised): from 5 s (144 atoms, 2 k-points) to 12 s (240 atoms, 4 k-points) on one H100 GPU, summing to 67 s.", "r²SCAN+U single point, 5 runs (144 atoms, spin-polarised): from 87 s (1 k-point) to 5.7 min (2 k-points) on 4 vCPUs, summing to 16 min.", "PBEsol+U single point, 3 runs (48 atoms, spin-polarised): from 37 s (16 k-points) to 1.9 min (60 k-points) on 4 vCPUs, summing to 3.2 min.", "PBEsol+U search for the lowest filling of the orbitals (48 atoms, 4 k-points, spin-polarised, light settings): 3.7 min on 4 vCPUs (Intel Xeon 6975P-C).", "PBEsol+U relaxation (48 atoms, 16 k-points, spin-polarised, 6 steps): 26 s on 16 vCPUs (AMD EPYC).", "PBEsol+U single point with band energies (48 atoms, 60 k-points, bands at 58 k-points, spin-polarised): 5 s on one H100 GPU.", "PBEsol+U single point with band energies (48 atoms, 60 k-points, bands at 39 k-points, spin-polarised): 60 s on 16 vCPUs (AMD EPYC).", "PBEsol+U DFPT permittivity and Born charges with their ground state (48 atoms, 30 k-points, spin-polarised): 38 min on 16 vCPUs (AMD EPYC).", "phono3py and FourPhonon, phonon Boltzmann transport with three-phonon scattering and randomly sampled four-phonon processes, after a fit of force constants to given forces (48 atoms, 90 three-phonon q-points): 20 min on 16 vCPUs (Intel Xeon).", "Together these used 48 vCPU-hours and 73 s of an H100."]}}